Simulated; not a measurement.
{"formula": "Zr4PdAu", "space_group": "Cmmm", "property": "Bader charges", "method": {"name": "r²SCAN, with Bader's analysis of the density", "program": "our DFT code", "known_error": "In our tests on over 100 crystals, our DFT code's and VASP's mean charges of an element differed by 0.01 e in the median, and by about 0.3 e at most, in perchlorates, where our DFT code's match a calculation with all the electrons."}, "notes": ["A Bader charge is not an oxidation state: in a salt it's usually smaller, and in an alloy it also counts how the atoms share the space.", "Our own script averages the atoms' charges, and gives any maximum of the density on a bond between two like atoms of a non-metal or metalloid to those atoms.", "Electrons between the atoms, as in an electride, count as an atom's unless the density has a maximum there.", "The values leave out spin–orbit coupling."], "caution": "Some of these results are doubtful; see the notes after them.", "structure": {"cell": {"a": 4.608, "b": 11.658, "c": 4.605}, "sites": [["Zr", "4i", 0, 0.341, 0], ["Zr", "4j", 0, 0.1585, 0.5], ["Pd", "2a", 0, 0, 0], ["Au", "2c", 0.5, 0, 0.5]], "relaxed_in": "r²SCAN", "starting_structure": "a calculated one from the Open Quantum Materials Database"}, "values": {"mean_charges_e": {"Zr": null, "Pd": -1.34, "Au": -1.57}, "mean_basin_volumes_Å3": {"Zr": 18.0, "Pd": 23.1, "Au": 25.5}, "electrons_outside_the_atoms_per_formula_unit": null}, "ground_state": {"method": "r²SCAN", "program": "our DFT code", "energy_above_hull_meV_per_atom": 10, "magnetic_order": "none"}, "notes_on_the_results": {"notes": ["The density has maxima away from the nuclei, whose 0.61 electrons per formula unit belong to no atom.", "Some are so faint that a small change of the density could remove them. Zr has +0.88 e with them and about +0.73 without, so its charge is not settled.", "The basins leave out 3% of the cell, where the density is under 0.001 electrons per bohr³ or belongs to no atom.", "The remaining notes are on the crystal's structure and ground state.", "Another structure of this formula, one from OQMD in space group P4/mmm, lies 5 meV per atom below the crystal."]}, "run_times": {"this_property": ["Our DFT code, r²SCAN single point with Bader charges (6 atoms, 864 k-points): 32 s on 4 vCPUs (AMD EPYC)."]}}